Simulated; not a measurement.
{"formula": "La2Ti2O7", "space_group": "P2_1", "property": "relaxed structure and ground state", "method": {"name": "r²SCAN", "program": "ABINIT 10.8.3", "in_general": "The crystal is relaxed with density functional theory in ABINIT, a plane-wave PAW code, using r²SCAN, a meta-GGA functional, with spin. DFT starts from a learned potential's guess (PET-MAD or PET-OMat) where that lies near the starting structure, and from the starting structure too where the guess goes far. A few collinear magnetic orders are tried wherever a moment survives, and the relaxation keeps the starting symmetry unless such an order lowers it. All this is at 0 K, for perfectly ordered crystals, without zero-point energy, spin–orbit coupling, a Hubbard U or long-range dispersion forces. ABINIT's PAW files are the JTH set, which was made with PBE.", "caveats": ["With this program's PAW files, the formation energies of some oxides, nitrides and fluorides lay 0.04 to 0.07 eV per atom from another program's in tests."]}, "structure": {"cell": {"a": 7.798, "b": 5.577, "c": 13.094, "beta": 98.59}, "sites": [["La", "2a", 0.1479, 0, 0.0825], ["La", "2a", 0.2268, 0.5913, 0.4025], ["La", "2a", 0.279, 0.0967, 0.6145], ["La", "2a", 0.3501, 0.54, 0.8895], ["Ti", "2a", 0.0318, 0.585, 0.6195], ["Ti", "2a", 0.0766, 0.0528, 0.8227], ["Ti", "2a", 0.4176, 0.5486, 0.1738], ["Ti", "2a", 0.4727, 0.0864, 0.3789], ["O", "2a", 0.0329, 0.3318, 0.5177], ["O", "2a", 0.0303, 0.8963, 0.686], ["O", "2a", 0.0867, 0.7924, 0.9073], ["O", "2a", 0.1022, 0.3867, 0.7267], ["O", "2a", 0.1208, 0.2726, 0.9306], ["O", "2a", 0.1741, 0.6305, 0.1952], ["O", "2a", 0.2234, 0.0524, 0.3927], ["O", "2a", 0.2733, 0.6607, 0.5934], ["O", "2a", 0.3274, 0.0251, 0.8085], ["O", "2a", 0.3842, 0.2785, 0.1023], ["O", "2a", 0.4026, 0.7628, 0.061], ["O", "2a", 0.4386, 0.4003, 0.3152], ["O", "2a", 0.4765, 0.3311, 0.5195], ["O", "2a", 0.4886, 0.8926, 0.2704]], "relaxed_in": "r²SCAN", "starting_structure": "a measured one from the Crystallography Open Database", "before_relaxation": {"space_group": "P2_1", "cell": {"a": 7.8, "b": 5.546, "c": 13.011, "beta": 98.6}, "sites": [["La", "2a", 0.1475, 0, 0.0836], ["La", "2a", 0.2259, 0.587, 0.4007], ["La", "2a", 0.2789, 0.0913, 0.6138], ["La", "2a", 0.3502, 0.5387, 0.8909], ["Ti", "2a", 0.032, 0.5783, 0.6191], ["Ti", "2a", 0.078, 0.0467, 0.8228], ["Ti", "2a", 0.4167, 0.5438, 0.1737], ["Ti", "2a", 0.4729, 0.0815, 0.38], ["O", "2a", 0.03, 0.3173, 0.516], ["O", "2a", 0.033, 0.8813, 0.687], ["O", "2a", 0.089, 0.7873, 0.909], ["O", "2a", 0.098, 0.3723, 0.726], ["O", "2a", 0.121, 0.2633, 0.932], ["O", "2a", 0.175, 0.6203, 0.2], ["O", "2a", 0.224, 0.0423, 0.391], ["O", "2a", 0.275, 0.6433, 0.59], ["O", "2a", 0.327, 0.0183, 0.812], ["O", "2a", 0.387, 0.2723, 0.102], ["O", "2a", 0.401, 0.7523, 0.06], ["O", "2a", 0.441, 0.3863, 0.311], ["O", "2a", 0.479, 0.3153, 0.52], ["O", "2a", 0.483, 0.8783, 0.271]]}}, "values": {"volume_Å3_per_atom": 12.8, "density_g_per_cm3": 5.73, "formation_energy_eV_per_atom": -3.618, "band_gap_eV": 3.3, "least_direct_gap_eV": 3.32, "magnetic_order": "none"}, "measured": ["Measured at an unlisted temperature: a = 7.800 Å, b = 5.546 Å, c = 13.011 Å and β = 98.60° (Gasperin, Acta Crystallographica B, 1975; COD 1001022). The relaxed volume is 1.2% larger. In the measured cell, the relaxed fractional coordinates put every atom within 0.07 Å of its measured place."], "notes_on_the_results": {"notes": ["Relaxed La₂Ti₂O₇: space group P2_1, 44 atoms in the primitive cell, 12.80 Å³ per atom, 5.73 g/cm³", "Neighbours: La1 has 7 O at 2.39 to 2.55 Å [2 more O at 3.39 to 3.45 Å]. La2 has 10 O at 2.39 to 3.01 Å [2 more O at 3.30 to 3.32 Å]. La3 has 9 O at 2.45 to 2.88 Å [3 more O at 3.14 to 3.16 Å]. La4 has 10 O at 2.45 to 3.12 Å. Ti1, Ti2, Ti3 and Ti4 have 6 O (5 at 1.77 to 2.01 and 1 at 2.26 to 2.32 Å) [TiO₆ octahedron, uneven bonds, angles 78 to 103°]. O1 and O13 have 2 Ti (1 at 1.94 to 1.95 and 1 at 2.26 to 2.29 Å) and 3 La at 2.49 to 2.76 Å. O2, O6, O8 and O12 have 2 Ti at 1.94 to 2.01 Å (139 to 150° apart) and 2 La at 2.39 to 2.69 Å. O3, O5 and O11 have 1 Ti at 1.82 to 1.89 Å and 3 La at 2.43 to 2.55 Å. O4 and O14 have 2 Ti (1 at 1.81 and 1 at 2.27 to 2.32 Å) (152 to 153° apart) and 2 La at 2.70 to 2.79 Å. O7 has 2 Ti at 1.98 and 1.99 Å (166° apart) and 3 La (1 at 2.58, 1 at 2.88 and 1 at 3.01 Å). O9 has 2 Ti at 1.97 and 2.00 Å (165° apart) and 3 La (1 at 2.54, 1 at 2.90 and 1 at 3.06 Å). O10 has 1 Ti at 1.77 Å and 3 La (1 at 2.39, 1 at 2.45 and 1 at 3.12 Å). The shortest La–Ti distance is 3.34 Å, Ti–Ti 3.70 Å and La–La 3.88 Å.", "Formation energy: −3.618 eV per atom, from double hcp La (space group P6_3/mmc), ω-Ti (space group P6/mmm, lower in r²SCAN than its usual form) and O₂ molecules.", "Magnetism: no moments survive from a start with parallel spins.", "Band gap (r²SCAN): 3.30 eV, indirect, from a point near k = (0, 0.17, 0) to Γ. At their nearest, the two edges' k-points lie 0.19 Å⁻¹ apart. The least direct gap is 3.32 eV, at Γ. Here k is in the reciprocal axes of the conventional cell."]}, "run_times": {"this_calculation": ["The learned potential PET-MAD, first guess at the structure, which DFT may not use (44 atoms): 22 s on 4 vCPUs (AMD EPYC).", "ABINIT, r²SCAN single point, 2 runs (44 atoms): 22 min (12 k-points, spin-polarised, light settings) and 25 min (48 k-points) on 16 vCPUs (AMD EPYC).", "The learned potential PET-OMat, finite-difference Hessian to precondition DFT's relaxation (44 atoms): 40 s on 4 vCPUs (AMD EPYC).", "ABINIT, r²SCAN relaxation (44 atoms, 12 k-points, 4 steps): 92 min on 16 vCPUs (AMD EPYC).", "ABINIT, r²SCAN single point with band energies (44 atoms, 18 k-points, bands at 87 k-points): 40 min on 16 vCPUs (AMD EPYC).", "Together these used 48 vCPU-hours."]}}